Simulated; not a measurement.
{"material": "amorphous Dy₀.₉Al₀.₁O₁.₀₉N₀.₂₇ on Si", "family": "amorphous insulators on silicon, germanium and other cubic channels", "design": {"channel": "Si", "host": "Dy", "guest": "Al", "share": 0.1, "nitrogen": 0.2}, "what": "one periodic stack of amorphous Dy₀.₉Al₀.₁O₁.₀₉N₀.₂₇ and Si(001), with two interfaces", "formula": "Al5Dy43N16O64Si88", "method": "A stack is periodic, with two abrupt interfaces on Si(001), and has no native oxide, interlayer, hydrogen or fixed charge. The insulator has just enough extra anions to take the electrons of the faces' cut bonds. The insulator was melted and quenched between the faces by the learned potential PET-MAD, with every mass set to 25 u, under restraints that keep the channel whole, its back bonds free of anions, the anions apart and the film unpolarised. Then r²SCAN relaxed it for up to about eight steps at one k-point, with the channel's inner planes held, and lined up the two sides by the potentials at their atoms. The insulator's edges are medians over 6 cells of the glass alone, which PET-MAD quenched and r²SCAN relaxed. They are from PBE0 with 1/ε∞ of exact exchange, in one snapshot of PET-MAD's zero-point and 300 K vibrations. The channel's edges are HSE06's at r²SCAN's lattice, with the valence edge raised as spin–orbit coupling raises r²SCAN's. The code is our DFT code, but for the channel's lattice and spin–orbit shift and the glass's ε∞, which are VASP's.", "check_against_measurements": {"summary": "This method failed its check, against internal photoemission from one group on 12 channels and photoemission from seven groups on silicon. Between channels, a change in the insulator's conduction edge over the channel's valence edge was 0.68 eV off (root mean square), where 0.5 was allowed and predicting no change gives 0.70. A change of insulator was 0.69 eV off for electrons, against 0.64, and 0.87 for holes, against 0.92. Without silica, both were about twice as far off as predicting no change. Against internal photoemission, the conduction edges of insulators other than silica lay 0.5 eV too low on silicon, on average, and 0.5 eV too high on germanium. Barriers for holes were 0.7 eV too high on average, and Al₂O₃'s and HfO₂'s on silicon 0.9 to 2.3 eV too high. Nine of the alloy channels weren't compared, SiGe among them. The channel's gap, which the barrier for electrons subtracts, is unchecked, as are the density, the permittivity and the bonds.", "properties": {}}, "known_limit": "Where our DFT code holds a lanthanide's 4f shell in the core, it uses pslibrary's PAW files with an added f projector. That projector was set by agreement with VASP, so a repeat in VASP isn't wholly independent.", "caveats": ["The potential feels no long-range field, and it sets where the ions near the interface end up, and so the interface's dipole. Melting eight pairs again in r²SCAN moved their mean barriers by up to 0.7 eV, and the standard errors leave that out.", "A stack has a gap if r²SCAN gives it over 0.3 eV at its one k-point. The others are averaged in, and the mean is unsound if they are the majority.", "The learned potential treated Dy as Y. DFT has Dy with its 4f shell in the core, so the edges leave out any 4f levels.", "By our own rule, a cell is partly crystallised if its cations' strongest Bragg peak is over half a perfect crystal's. Glassy ones have 0.15 to 0.4 of it, and some lie between.", "The hybrid's gaps of these glasses can miss those of real films by about 2 eV either way. Silica's is 9.9 eV against a measured 8.9 (Afanas'ev and Stesmans, 2000)."], "against_photoemission": "This very pair wasn't compared. Nitrogen moves the valence edge, and this design may miss by another amount.", "this_stack": {"electron_barrier_ev": 1.213, "hole_barrier_ev": 1.558, "r2scan_gap_at_one_k_point_ev": 1.1}, "mean_of_all_stacks": {"electron_barrier_ev": 1.395, "hole_barrier_ev": 1.377, "percent_with_a_gap": 50.0}, "partly_crystallised": false, "strongest_bragg_peak_of_the_cations": 0.347, "mean_atom_of_the_channel_faces": {"bonds_to_insulator_anions": 2.0, "bonds_to_insulator_cations": 0.0, "bonds_along_the_face": 0.0, "share_with_under_four_bonds": 0.0}, "largest_force_left_ev_angstrom": 0.06, "quench_ps": 13.8, "structure_from_learned_potential": {"lattice_angstrom": [[10.88, 0.0, 0.0], [0.0, 10.88, 0.0], [0.0, 0.0, 31.876]], "sites_fractional": [["Si", 0.9742, 0.9778, 0.4297], ["Si", 0.2497, 0.2686, 0.4322], ["Si", 0.0114, 0.526, 0.4207], ["Si", 0.2347, 0.7176, 0.4225], ["Si", 0.5207, 0.023, 0.4409], ["Si", 0.7361, 0.2282, 0.4328], ["Si", 0.4718, 0.4728, 0.4258], ["Si", 0.7609, 0.7634, 0.4252], ["Si", 0.1231, 0.3743, 0.3827], ["Si", 0.3732, 0.1229, 0.3933], ["Si", 0.1214, 0.8718, 0.3873], ["Si", 0.3758, 0.6157, 0.3806], ["Si", 0.6211, 0.3624, 0.3873], ["Si", 0.8743, 0.1252, 0.3867], ["Si", 0.6141, 0.8809, 0.3881], ["Si", 0.8682, 0.6296, 0.3809], ["Si", 0.9973, 0.2474, 0.342], ["Si", 0.2504, 0.0008, 0.3456], ["Si", 0.0002, 0.7526, 0.3406], ["Si", 0.2469, 0.4966, 0.3392], ["Si", 0.4949, 0.2421, 0.3438], ["Si", 0.7471, 0.999, 0.3433], ["Si", 0.5005, 0.7516, 0.3423], ["Si", 0.7428, 0.4935, 0.3426], ["Si", 0.125, 0.125, 0.2986], ["Si", 0.375, 0.375, 0.2986], ["Si", 0.125, 0.625, 0.2986], ["Si", 0.375, 0.875, 0.2986], ["Si", 0.625, 0.125, 0.2986], ["Si", 0.875, 0.375, 0.2986], ["Si", 0.625, 0.625, 0.2986], ["Si", 0.875, 0.875, 0.2986], ["Si", 0.0, 0.0, 0.256], ["Si", 0.25, 0.25, 0.256], ["Si", 0.0, 0.5, 0.256], ["Si", 0.25, 0.75, 0.256], ["Si", 0.5, 0.0, 0.256], ["Si", 0.75, 0.25, 0.256], ["Si", 0.5, 0.5, 0.256], ["Si", 0.75, 0.75, 0.256], ["Si", 0.125, 0.375, 0.2133], ["Si", 0.375, 0.125, 0.2133], ["Si", 0.125, 0.875, 0.2133], ["Si", 0.375, 0.625, 0.2133], ["Si", 0.625, 0.375, 0.2133], ["Si", 0.875, 0.125, 0.2133], ["Si", 0.625, 0.875, 0.2133], ["Si", 0.875, 0.625, 0.2133], ["Si", 0.0, 0.25, 0.1707], ["Si", 0.25, 0.0, 0.1707], ["Si", 0.0, 0.75, 0.1707], ["Si", 0.25, 0.5, 0.1707], ["Si", 0.5, 0.25, 0.1707], ["Si", 0.75, 0.0, 0.1707], ["Si", 0.5, 0.75, 0.1707], ["Si", 0.75, 0.5, 0.1707], ["Si", 0.125, 0.125, 0.128], ["Si", 0.375, 0.375, 0.128], ["Si", 0.125, 0.625, 0.128], ["Si", 0.375, 0.875, 0.128], ["Si", 0.625, 0.125, 0.128], ["Si", 0.875, 0.375, 0.128], ["Si", 0.625, 0.625, 0.128], ["Si", 0.875, 0.875, 0.128], ["Si", 0.9975, 0.0026, 0.0846], ["Si", 0.2468, 0.2521, 0.0846], ["Si", 0.9965, 0.5031, 0.0843], ["Si", 0.2494, 0.7521, 0.0858], ["Si", 0.4963, 0.0037, 0.0875], ["Si", 0.7453, 0.2548, 0.0856], ["Si", 0.5004, 0.5018, 0.0836], ["Si", 0.7484, 0.7507, 0.0835], ["Si", 0.126, 0.3807, 0.041], ["Si", 0.3697, 0.1208, 0.0437], ["Si", 0.1205, 0.8732, 0.0431], ["Si", 0.3816, 0.6376, 0.0421], ["Si", 0.6228, 0.3747, 0.0396], ["Si", 0.8696, 0.1317, 0.0431], ["Si", 0.6191, 0.8844, 0.0446], ["Si", 0.8706, 0.6244, 0.039], ["Si", 0.9739, 0.2748, 0.0008], ["Si", 0.2613, 0.9793, 0.0007], ["Si", 0.0137, 0.7369, 0.9977], ["Si", 0.2413, 0.5307, 0.0015], ["Si", 0.5067, 0.227, 0.0008], ["Si", 0.7211, 0.0268, 0.0023], ["Si", 0.4817, 0.7884, 0.9988], ["Si", 0.7654, 0.4801, 0.9947], ["O", 0.8534, 0.8724, 0.5452], ["O", 0.3117, 0.0112, 0.627], ["O", 0.3777, 0.436, 0.8688], ["Dy", 0.6426, 0.4369, 0.7382], ["O", 0.2642, 0.896, 0.5381], ["O", 0.4655, 0.505, 0.6032], ["O", 0.6788, 0.3031, 0.7874], ["O", 0.0436, 0.3731, 0.5438], ["N", 0.4713, 0.5183, 0.7792], ["Dy", 0.1283, 0.7958, 0.8301], ["N", 0.2822, 0.3099, 0.7851], ["O", 0.6022, 0.2914, 0.8854], ["Dy", 0.2189, 0.1082, 0.7869], ["Dy", 0.5337, 0.166, 0.6424], ["Dy", 0.2717, 0.9965, 0.8919], ["O", 0.3511, 0.751, 0.6404], ["O", 0.6105, 0.9833, 0.6083], ["N", 0.9777, 0.7849, 0.9496], ["Dy", 0.065, 0.9111, 0.5383], ["Dy", 0.976, 0.9982, 0.9355], ["O", 0.8125, 0.1737, 0.7234], ["Dy", 0.2622, 0.6925, 0.585], ["N", 0.1598, 0.2512, 0.4748], ["O", 0.3464, 0.2587, 0.6438], ["O", 0.9719, 0.3804, 0.8325], ["O", 0.2908, 0.5169, 0.5376], ["O", 0.9151, 0.085, 0.6542], ["Dy", 0.1584, 0.448, 0.4922], ["Dy", 0.7698, 0.5176, 0.4971], ["Dy", 0.1038, 0.4812, 0.6835], ["O", 0.0083, 0.098, 0.7823], ["O", 0.1916, 0.511, 0.6188], ["O", 0.2987, 0.4863, 0.9571], ["O", 0.4432, 0.7504, 0.5453], ["Dy", 0.1226, 0.0984, 0.64], ["Dy", 0.888, 0.0056, 0.8376], ["N", 0.5278, 0.0119, 0.693], ["Dy", 0.3234, 0.3687, 0.5906], ["O", 0.0321, 0.0779, 0.5722], ["O", 0.7822, 0.842, 0.7176], ["Al", 0.0092, 0.7938, 0.645], ["O", 0.0849, 0.917, 0.6725], ["O", 0.7737, 0.977, 0.9577], ["Dy", 0.872, 0.2799, 0.6691], ["O", 0.5375, 0.2823, 0.7075], ["Dy", 0.7487, 0.8046, 0.7877], ["Dy", 0.66, 0.0905, 0.9072], ["O", 0.5614, 0.7538, 0.9588], ["Dy", 0.338, 0.9169, 0.6867], ["O", 0.6401, 0.5459, 0.6729], ["Dy", 0.9135, 0.3273, 0.8995], ["O", 0.1321, 0.6118, 0.4378], ["O", 0.9494, 0.7935, 0.7923], ["Dy", 0.5219, 0.4435, 0.9203], ["Dy", 0.1881, 0.3814, 0.8439], ["O", 0.0604, 0.9454, 0.8744], ["Dy", 0.6981, 0.738, 0.9114], ["O", 0.1996, 0.0377, 0.9579], ["Dy", 0.2241, 0.2858, 0.9409], ["Dy", 0.6889, 0.465, 0.6057], ["N", 0.8348, 0.8106, 0.6327], ["Dy", 0.4036, 0.629, 0.8441], ["O", 0.0044, 0.0148, 0.4787], ["O", 0.0974, 0.4184, 0.9094], ["O", 0.463, 0.1843, 0.5687], ["Al", 0.3026, 0.484, 0.767], ["O", 0.4332, 0.2791, 0.9604], ["O", 0.9623, 0.4901, 0.4675], ["Dy", 0.4858, 0.5596, 0.5296], ["Dy", 0.725, 0.9376, 0.4966], ["O", 0.6166, 0.1295, 0.9829], ["Dy", 0.4264, 0.5832, 0.6684], ["O", 0.7089, 0.2624, 0.6247], ["O", 0.3547, 0.3855, 0.4456], ["O", 0.2543, 0.7376, 0.8816], ["O", 0.5426, 0.5375, 0.4644], ["O", 0.8858, 0.4692, 0.6408], ["Dy", 0.827, 0.628, 0.6937], ["N", 0.6391, 0.1211, 0.4555], ["O", 0.5662, 0.6127, 0.8832], ["Dy", 0.4968, 0.3122, 0.8231], ["O", 0.2497, 0.0803, 0.7211], ["Dy", 0.9783, 0.2047, 0.512], ["N", 0.498, 0.951, 0.4893], ["O", 0.2837, 0.9441, 0.8235], ["N", 0.8208, 0.5921, 0.5616], ["O", 0.998, 0.6504, 0.861], ["O", 0.468, 0.0198, 0.891], ["Dy", 0.62, 0.2262, 0.5248], ["Al", 0.5279, 0.6694, 0.759], ["Dy", 0.9177, 0.9957, 0.721], ["O", 0.4828, 0.1232, 0.797], ["O", 0.3668, 0.8805, 0.9846], ["N", 0.0521, 0.7438, 0.5873], ["O", 0.7091, 0.521, 0.9497], ["Al", 0.3801, 0.8367, 0.5025], ["O", 0.873, 0.3751, 0.9801], ["Dy", 0.6345, 0.8566, 0.6695], ["O", 0.6912, 0.6355, 0.7546], ["Dy", 0.1091, 0.6346, 0.9154], ["Dy", 0.6197, 0.1209, 0.7452], ["N", 0.7086, 0.8987, 0.864], ["Dy", 0.3325, 0.2727, 0.7111], ["Dy", 0.5125, 0.9526, 0.8301], ["O", 0.0259, 0.2128, 0.9573], ["O", 0.75, 0.004, 0.7826], ["O", 0.856, 0.8813, 0.4395], ["Dy", 0.4271, 0.985, 0.5735], ["O", 0.5201, 0.7702, 0.8018], ["N", 0.1946, 0.5729, 0.8031], ["Dy", 0.8816, 0.2793, 0.7786], ["O", 0.0796, 0.2802, 0.6695], ["O", 0.4832, 0.7415, 0.7114], ["Al", 0.8657, 0.745, 0.5797], ["O", 0.2988, 0.7544, 0.4662], ["Dy", 0.8148, 0.0191, 0.5987], ["Dy", 0.9989, 0.5182, 0.5876], ["O", 0.7269, 0.7189, 0.4727], ["N", 0.8613, 0.1372, 0.8895], ["O", 0.1261, 0.6265, 0.9893], ["N", 0.8915, 0.4516, 0.7372], ["N", 0.2901, 0.4786, 0.7094], ["O", 0.2262, 0.1948, 0.8802], ["N", 0.6335, 0.4197, 0.5386], ["Dy", 0.9848, 0.5671, 0.7983], ["O", 0.0207, 0.6668, 0.6801], ["O", 0.7996, 0.2954, 0.4744], ["O", 0.7783, 0.1054, 0.5357]]}, "structure_after_r2scan": {"lattice_angstrom": [[10.88, 0.0, 0.0], [0.0, 10.88, 0.0], [0.0, 0.0, 31.876]], "sites_fractional": [["Si", 0.9789, 0.9779, 0.4277], ["Si", 0.2554, 0.2696, 0.4303], ["Si", 0.0186, 0.5267, 0.4202], ["Si", 0.24, 0.72, 0.4211], ["Si", 0.5285, 0.0227, 0.4401], ["Si", 0.7436, 0.2283, 0.4313], ["Si", 0.4753, 0.4741, 0.4245], ["Si", 0.7667, 0.7624, 0.4242], ["Si", 0.1268, 0.3745, 0.3821], ["Si", 0.3779, 0.1221, 0.393], ["Si", 0.1256, 0.8721, 0.3861], ["Si", 0.3792, 0.6167, 0.3796], ["Si", 0.6252, 0.3629, 0.3869], ["Si", 0.8786, 0.1251, 0.3852], ["Si", 0.6185, 0.8799, 0.388], ["Si", 0.8729, 0.6277, 0.3804], ["Si", 0.9996, 0.2493, 0.3413], ["Si", 0.2532, 0.0024, 0.3447], ["Si", 0.0021, 0.7533, 0.3402], ["Si", 0.2482, 0.4981, 0.3387], ["Si", 0.497, 0.2433, 0.3434], ["Si", 0.7487, 0.9988, 0.3427], ["Si", 0.5028, 0.753, 0.3418], ["Si", 0.7441, 0.4941, 0.3422], ["Si", 0.125, 0.125, 0.2986], ["Si", 0.375, 0.375, 0.2986], ["Si", 0.125, 0.625, 0.2986], ["Si", 0.375, 0.875, 0.2986], ["Si", 0.625, 0.125, 0.2986], ["Si", 0.875, 0.375, 0.2986], ["Si", 0.625, 0.625, 0.2986], ["Si", 0.875, 0.875, 0.2986], ["Si", 0.0, 0.0, 0.256], ["Si", 0.25, 0.25, 0.256], ["Si", 0.0, 0.5, 0.256], ["Si", 0.25, 0.75, 0.256], ["Si", 0.5, 0.0, 0.256], ["Si", 0.75, 0.25, 0.256], ["Si", 0.5, 0.5, 0.256], ["Si", 0.75, 0.75, 0.256], ["Si", 0.125, 0.375, 0.2133], ["Si", 0.375, 0.125, 0.2133], ["Si", 0.125, 0.875, 0.2133], ["Si", 0.375, 0.625, 0.2133], ["Si", 0.625, 0.375, 0.2133], ["Si", 0.875, 0.125, 0.2133], ["Si", 0.625, 0.875, 0.2133], ["Si", 0.875, 0.625, 0.2133], ["Si", 0.0, 0.25, 0.1707], ["Si", 0.25, 0.0, 0.1707], ["Si", 0.0, 0.75, 0.1707], ["Si", 0.25, 0.5, 0.1707], ["Si", 0.5, 0.25, 0.1707], ["Si", 0.75, 0.0, 0.1707], ["Si", 0.5, 0.75, 0.1707], ["Si", 0.75, 0.5, 0.1707], ["Si", 0.125, 0.125, 0.128], ["Si", 0.375, 0.375, 0.128], ["Si", 0.125, 0.625, 0.128], ["Si", 0.375, 0.875, 0.128], ["Si", 0.625, 0.125, 0.128], ["Si", 0.875, 0.375, 0.128], ["Si", 0.625, 0.625, 0.128], ["Si", 0.875, 0.875, 0.128], ["Si", 0.0006, 0.0003, 0.0844], ["Si", 0.249, 0.2497, 0.0844], ["Si", 0.9975, 0.5017, 0.0845], ["Si", 0.2506, 0.7512, 0.0849], ["Si", 0.4975, 0.0024, 0.0869], ["Si", 0.747, 0.2539, 0.0858], ["Si", 0.5017, 0.5009, 0.0834], ["Si", 0.7501, 0.7488, 0.0837], ["Si", 0.1269, 0.3781, 0.0417], ["Si", 0.3715, 0.1198, 0.0421], ["Si", 0.1213, 0.8717, 0.0411], ["Si", 0.3839, 0.6354, 0.0412], ["Si", 0.6254, 0.3731, 0.0394], ["Si", 0.8739, 0.1315, 0.044], ["Si", 0.6231, 0.8827, 0.0445], ["Si", 0.873, 0.6227, 0.0389], ["Si", 0.9795, 0.2704, 0.0005], ["Si", 0.2668, 0.9751, 0.9987], ["Si", 0.0138, 0.7317, 0.9959], ["Si", 0.2402, 0.5265, 0.0021], ["Si", 0.5124, 0.2257, 0.9998], ["Si", 0.728, 0.0269, 0.0034], ["Si", 0.4883, 0.7857, 0.9981], ["Si", 0.7719, 0.4746, 0.9949], ["O", 0.8637, 0.872, 0.5433], ["O", 0.3295, 0.0096, 0.6248], ["O", 0.3966, 0.43, 0.8661], ["Dy", 0.6505, 0.4296, 0.7365], ["O", 0.2744, 0.8914, 0.5381], ["O", 0.4824, 0.4985, 0.6011], ["O", 0.6899, 0.2928, 0.7845], ["O", 0.0556, 0.3744, 0.5428], ["N", 0.4868, 0.5144, 0.7764], ["Dy", 0.1413, 0.787, 0.8304], ["N", 0.2979, 0.3028, 0.7829], ["O", 0.624, 0.2858, 0.8832], ["Dy", 0.2345, 0.1003, 0.7845], ["Dy", 0.5458, 0.1607, 0.6397], ["Dy", 0.2903, 0.9978, 0.8884], ["O", 0.3662, 0.747, 0.6375], ["O", 0.6249, 0.9788, 0.6059], ["N", 0.9774, 0.7733, 0.947], ["Dy", 0.0754, 0.9104, 0.5355], ["Dy", 0.9885, 0.9878, 0.9344], ["O", 0.828, 0.157, 0.7222], ["Dy", 0.2737, 0.6923, 0.5822], ["N", 0.1674, 0.2524, 0.4734], ["O", 0.3569, 0.2539, 0.6415], ["O", 0.9847, 0.3701, 0.8299], ["O", 0.3063, 0.5164, 0.5358], ["O", 0.9354, 0.0844, 0.6513], ["Dy", 0.1688, 0.448, 0.4915], ["Dy", 0.7827, 0.5187, 0.4961], ["Dy", 0.1261, 0.4747, 0.6802], ["O", 0.0198, 0.0846, 0.7791], ["O", 0.2086, 0.51, 0.6167], ["O", 0.2904, 0.4799, 0.9569], ["O", 0.4566, 0.7504, 0.5431], ["Dy", 0.1399, 0.0975, 0.6361], ["Dy", 0.8952, 0.9974, 0.8383], ["N", 0.5408, 0.0066, 0.6893], ["Dy", 0.3387, 0.3662, 0.5882], ["O", 0.0467, 0.0761, 0.5697], ["O", 0.7966, 0.8601, 0.7173], ["Al", 0.0214, 0.7889, 0.6418], ["O", 0.1013, 0.9116, 0.6681], ["O", 0.788, 0.9789, 0.9598], ["Dy", 0.8858, 0.2751, 0.6688], ["O", 0.5526, 0.2747, 0.7046], ["Dy", 0.7696, 0.7964, 0.7823], ["Dy", 0.6756, 0.0823, 0.9082], ["O", 0.5699, 0.7515, 0.9583], ["Dy", 0.3539, 0.9123, 0.6834], ["O", 0.6527, 0.5357, 0.6699], ["Dy", 0.9223, 0.3221, 0.8967], ["O", 0.1383, 0.614, 0.4369], ["O", 0.9656, 0.7719, 0.7893], ["Dy", 0.5418, 0.4348, 0.9172], ["Dy", 0.2039, 0.3756, 0.8419], ["O", 0.0687, 0.9352, 0.8731], ["Dy", 0.7167, 0.7322, 0.9139], ["O", 0.2079, 0.0301, 0.9548], ["Dy", 0.2312, 0.2796, 0.9402], ["Dy", 0.7017, 0.4552, 0.6033], ["N", 0.8489, 0.8126, 0.6306], ["Dy", 0.4244, 0.6227, 0.8425], ["O", 0.0114, 0.0153, 0.4765], ["O", 0.1071, 0.4065, 0.9065], ["O", 0.4761, 0.1821, 0.567], ["Al", 0.3185, 0.4758, 0.7649], ["O", 0.4441, 0.2789, 0.9583], ["O", 0.9725, 0.4903, 0.4674], ["Dy", 0.5005, 0.5597, 0.5289], ["Dy", 0.7349, 0.9377, 0.4953], ["O", 0.6223, 0.1265, 0.9829], ["Dy", 0.4426, 0.5796, 0.6658], ["O", 0.7248, 0.2526, 0.6226], ["O", 0.3588, 0.3863, 0.4437], ["O", 0.2674, 0.7176, 0.8796], ["O", 0.5434, 0.5415, 0.4629], ["O", 0.8938, 0.4617, 0.6385], ["Dy", 0.8432, 0.6042, 0.6904], ["N", 0.6461, 0.1222, 0.4536], ["O", 0.5857, 0.6075, 0.8818], ["Dy", 0.5101, 0.2981, 0.8215], ["O", 0.2599, 0.0731, 0.7182], ["Dy", 0.9884, 0.2061, 0.5101], ["N", 0.5067, 0.953, 0.4886], ["O", 0.2901, 0.9362, 0.8221], ["N", 0.8311, 0.5904, 0.5604], ["O", 0.0147, 0.6354, 0.8599], ["O", 0.4861, 0.0234, 0.887], ["Dy", 0.631, 0.2226, 0.5228], ["Al", 0.5434, 0.6658, 0.7566], ["Dy", 0.9492, 0.9921, 0.7153], ["O", 0.489, 0.1146, 0.7929], ["O", 0.3739, 0.8774, 0.9832], ["N", 0.0626, 0.7408, 0.5841], ["O", 0.7183, 0.5167, 0.9496], ["Al", 0.3896, 0.8368, 0.5012], ["O", 0.8787, 0.3702, 0.9797], ["Dy", 0.6532, 0.8511, 0.668], ["O", 0.7064, 0.6321, 0.7492], ["Dy", 0.1232, 0.6201, 0.9149], ["Dy", 0.6329, 0.1103, 0.7425], ["N", 0.7279, 0.8966, 0.8696], ["Dy", 0.3493, 0.264, 0.709], ["Dy", 0.5486, 0.9487, 0.8279], ["O", 0.0354, 0.2084, 0.9577], ["O", 0.7292, 0.9939, 0.79], ["O", 0.8608, 0.8819, 0.4378], ["Dy", 0.4433, 0.9813, 0.5713], ["O", 0.5422, 0.7646, 0.8], ["N", 0.2073, 0.562, 0.7999], ["Dy", 0.8924, 0.2681, 0.7767], ["O", 0.0927, 0.2787, 0.6653], ["O", 0.5, 0.737, 0.7088], ["Al", 0.8766, 0.7444, 0.5777], ["O", 0.3034, 0.7616, 0.4644], ["Dy", 0.8276, 0.0195, 0.597], ["Dy", 0.0106, 0.5184, 0.5872], ["O", 0.7356, 0.7175, 0.4719], ["N", 0.8763, 0.1311, 0.8881], ["O", 0.1275, 0.6241, 0.9891], ["N", 0.8996, 0.4349, 0.7325], ["N", 0.3097, 0.4708, 0.7069], ["O", 0.2435, 0.1914, 0.8785], ["N", 0.6478, 0.415, 0.5359], ["Dy", 0.0018, 0.558, 0.7972], ["O", 0.0333, 0.6568, 0.6746], ["O", 0.813, 0.2933, 0.4718], ["O", 0.7902, 0.1043, 0.5338]]}, "definitions": "The barrier for holes is the channel's valence edge less the insulator's, and that for electrons is the insulator's conduction edge less the channel's. By our own rule, the glass's valence edge passes over one filled level for every 20 anions, which in oxides usually puts it 0.2 to 0.7 eV under the highest, and with nitrogen can put it further. Its conduction edge passes over up to as many empty levels that are spread over fewer than ten atoms.", "run_times": ["r²SCAN and HSE06 on the channel's crystal in our DFT code (8 atoms): 26 s on 16 vCPUs (Intel Xeon).", "melt, quench and vibrations of the glass with PET-MAD, 6 runs (97 atoms): 771 to 2,212 s each on 4 vCPUs (AMD EPYC, Intel Xeon).", "r²SCAN relaxation of the glass in our DFT code, 6 runs (97 atoms): 201 to 434 s each on 16 vCPUs (Intel Xeon).", "levels of the glass in our DFT code, once with HSE06 and twice with dielectric-dependent PBE0, 6 runs (97 atoms): 341 to 575 s each on 16 vCPUs (AMD EPYC, Intel Xeon).", "melt and quench of the insulator on the channel with PET-MAD, 10 runs (216 atoms): 539 to 1,076 s each on 16 vCPUs (AMD EPYC, Intel Xeon).", "r²SCAN relaxation of the stack in our DFT code, 10 runs (216 atoms): 137 to 373 s each on 16 vCPUs (AMD EPYC, Intel Xeon)."]}